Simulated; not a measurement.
{"formula": "Mg2Ti3O8", "space_group": "P6_3mc", "property": "point defect", "of": {"defect": "Nb on Ti's site"}, "method": {"name": "DD-RSH-CAM supercell at one k-point, with the atoms held where r²SCAN left them after a search in PBEsol, and corrected for its size", "program": "Our DFT code for the hybrid's energies, with VASP 6.6.1 for the search and the defect's orbitals, our DFT code for the band gap and the permittivities, and pydefect 0.10.1 for the correction", "known_error": "Seventeen donors' levels were 0.19 eV from measured ones on average, but the six deeper than 0.1 eV were 0.4 off and the worst 1.7. Those checks against measurement, and any on this hybrid's levels in the notes, took its energies from VASP, and weren't repeated with our DFT code's, which are used here."}, "notes": ["Charges from +1 to −1 were calculated, in a supercell of 78 atoms whose images lie 10.2 Å apart. There, at one mean-value k-point, away from Γ, VASP relaxed ten defect structures with PBEsol, and then, with r²SCAN, the best at each charge that the defect held. A relaxation stops, often at its first step in the second functional, once it is predicted to gain under 4 meV more in the first or 8 meV in the second, and that gain is counted. One that runs out of steps may have up to 50 meV left. The size correction (after Kumagai and Oba) uses a static permittivity of 8 to 83 by axis.", "Only the nearest neighbours are listed, so longer bonds may be left out.", "The remaining notes are on the crystal's structure and ground state.", "In a wide-gap oxide of Ti, V, Nb, Ta, Mo or W, the gap in r²SCAN is typically 0 to 15% below the measured edge of absorption, by our tests."], "caution": "Some of these results are doubtful; see the notes after them.", "structure": {"cell": {"a": 5.915, "c": 9.341}, "sites": [["Mg", "2b", "1/3", "2/3", 0], ["Mg", "2b", "1/3", "2/3", 0.3931], ["Ti", "6c", 0.1628, 0.8372, 0.6726], ["O", "2a", 0, 0, 0.0649], ["O", "2b", "1/3", "2/3", 0.7856], ["O", "6c", 0.1634, 0.8366, 0.2713], ["O", "6c", 0.4811, 0.5189, 0.5503]], "relaxed_in": "r²SCAN", "starting_structure": "a calculated one from the Materials Project"}, "values": {"host_band_gap_eV": 5.76, "stable_charges": [1, 0], "further_charges_may_be_stable": true, "transition_levels": [{"charges": "+1/0", "above_valence_band_eV": 4.56, "below_conduction_band_eV": 1.21}]}, "ground_state": {"method": "r²SCAN", "program": "our DFT code", "energy_above_hull_meV_per_atom": 48, "magnetic_order": "none"}, "notes_on_the_results": {"notes": ["VASP then ran DD-RSH-CAM on three of the defect's structures and on the perfect cell, with the atoms held. Those are the states that were stable in r²SCAN or might become so, with any other spin that lay lowest in PBEsol but that neither of the two could hold, and the hybrid hasn't tested any other charge. The valence-band top is the perfect cell's highest level, moved by r²SCAN's step from its k-point to the true top, and the gap of 5.8 eV is DD-RSH-CAM's by our DFT code. DD-RSH-CAM's share of exact exchange falls from 100% at short range to 22% at long range, which is the inverse of the crystal's electronic permittivity, and is half way between at 0.3 Å. Where a band edge is made of d levels whose shell isn't full, DD-RSH-CAM's gap can be far too wide: by 1 to 3 eV in the monoxides from MnO to NiO (Liu et al., 2020, J. Phys.: Condens. Matter 32, 015502). In our tests it is 0.7 eV too wide in TiO₂, whose shell is empty, and in LiCoO₂, whose cobalt has no moment, it is 6.5 eV where HSE06 gives 4.2. Our DFT code then ran each of VASP's DD-RSH-CAM supercells again, with its own PAW files, starting from VASP's spins, and sought no other spin. The hybrid's energies and forces, the potentials for its size corrections and the perfect cell's levels are all our DFT code's. VASP's runs give only the shapes and heights of the defect's orbitals, which decide whether a state counts, and the atoms' shares of the spin.", "As the Fermi level rises through the gap, the defect's charge goes from +1 to 0. (+1/0) lies 4.56 eV above the valence-band top and 1.21 eV below the conduction-band bottom. No negative state was found to be stable in the gap (but no starting structure put a second electron into the first one's distortion).", "Counting from the valence-band top, the study from r²SCAN's energies, in HSE06's gap of 4.4 eV, has (+1/0) at 3.50 eV. That puts (+1/0) 0.89 eV below HSE06's conduction-band bottom. That study's energy at a charge of 0 isn't plain r²SCAN's, whose self-interaction tends to spread a carrier. The trapped electron's energy is taken from its orbital, as calculated in the same structure without that carrier. That study's figures are by VASP.", "At a charge of +1, it has 6 O at 1.94 to 2.06 Å, where Ti had 6 O at 1.91 to 2.04 Å. At a charge of 0, with one unpaired electron and 78% of the atoms' spin on one Ti, it has 6 O at 1.94 to 2.13 Å, where Ti had 6 O at 1.91 to 2.04 Å.", "At a charge of 0, DD-RSH-CAM leaves a force of 1.8 eV/Å, net of any in the perfect cell, on an atom, so that state might gain up to some tenths of an eV by relaxing. With self-interaction taken out, the study in r²SCAN traps an electron 0.89 eV from the conduction-band bottom, at a charge of 0. Methods can differ by half an eV or more on such a carrier, even on one structure.", "Where Nb has a partly filled d or f shell, its levels are less sure, since its structures and spins come from semilocal functionals, and a hybrid too can misplace such a shell. At a charge of −1 the extra electrons spread widely from each of the search's usual starting structures that settled in PBEsol, whose conduction band lies too low. So four distorted starting structures were relaxed again at a k-point where that band lies 0.14 eV higher. None gave a settled structure with those electrons localised in the gap. A DX centre isn't ruled out.", "The remaining notes are on the crystal's structure and ground state.", "Learned potentials relaxed some other structures of this formula and put them higher, and DFT didn't calculate them, so one may still be lower."]}, "run_times": {"this_property": ["Our DFT code, r²SCAN DFPT permittivity and Born charges with their ground state (26 atoms, 48 k-points, further k-points of its own for the field's response): 22 s on 16 vCPUs (AMD EPYC).", "Our DFT code, RPA@r²SCAN dielectric matrix at one q-point with its ground state (26 atoms, 4 k-points, 1,181 empty bands, 150 eV screening cutoff): 29 s on 16 vCPUs (AMD EPYC).", "Our DFT code, DD-RSH-CAM single point (26 atoms, 32 k-points): 68 s on 16 vCPUs (Intel Xeon 6975P-C).", "Our DFT code, DD-RSH-CAM's screened stand-in single point with band energies (26 atoms, 32 k-points, bands at 1 k-point): 94 s on 16 vCPUs (Intel Xeon).", "Our DFT code, r²SCAN single point (26 atoms, 48 k-points): 7 s on 4 vCPUs (Intel Xeon 6975P-C).", "Our DFT code, HSE06 single point with band energies (26 atoms, 32 k-points, bands at 1 k-point): 62 s on 16 vCPUs (AMD EPYC).", "Our DFT code, r²SCAN single point with band energies (26 atoms, 75 k-points, bands at 4 k-points): 15 s on 4 vCPUs (Intel Xeon 6975P-C).", "Our DFT code, r²SCAN DFPT Γ-point phonons, permittivity and Born charges with their ground state (26 atoms, 48 k-points, further k-points of its own for the field's response): 72 s on 16 vCPUs (AMD EPYC).", "pydefect, finite-size charge corrections, 19 runs: 2 to 4 s each on 4 vCPUs, summing to 41 s.", "Our DFT code, DD-RSH-CAM single point of a supercell, 4 runs (78 atoms, 1 k-point): from 4.5 min to 40 min (spin-polarised) on 4 vCPUs (Intel Xeon), summing to 67 min.", "Its runs, timed or not, include those on the perfect crystal, and the semilocal search for the defect's structures."]}}